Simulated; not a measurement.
{"step": "CH3N(C)CH2* → CH2N(C)CH2* + H*", "face": "δ-Ni₂Si(100)", "about": "Part of a network of reactions for the thermal atomic layer deposition of Ni2Si on itself. The slab was cut from the crystal at rev-vdW-DF2's lattice (a = 5.016, b = 3.715, c = 7.040 Å), and is 6.9 Å thick, with its lowest 44% of atoms held and Ni outermost. In rev-vdW-DF2 it had the lowest surface energy, by only 1 to 3%, of 57 endings of 9 low-index faces that aren't polar, each in its smallest cell, at chemical potentials midway between those of the film's equilibria with its two neighbouring solids. In rev-vdW-DF2's tests of this slab with Cl, CO and an adatom, a finer k-mesh than the energies' moved an energy of adsorption by up to 0.007 eV (0.5%), a wider cell (where the site was the same) by 0.009 eV (0.7%), and more held layers by 0.07 eV (5.0%), where the percentages are of those energies' mean size. The film is taken to be this form of the crystal, though it may grow in another, or be amorphous.", "method": "Plane-wave PAW DFT in our DFT code. rev-vdW-DF2 made the structures and vibrations, from starts that learned potentials proposed, and r²SCAN+rVV10, optB88-vdW and RPBE are single points on those structures. optB88-vdW is close kin to rev-vdW-DF2, so their agreement shows little, and RPBE has no dispersion, so it binds large fragments too weakly. A star marks what is adsorbed. Each fragment is alone in its cell on a clean face, where a film that grows is crowded and rough. Energies are electronic, with no zero-point energy unless they say so. The slab is Ni48Si24, with its lowest 32 atoms held, in a cell of 1.05 nm² by 22.5 Å, with a dipole correction. Its k-mesh is 2×2 shifted for structures and 3×3 for energies, which are extrapolated from a Gaussian smearing of 0.2 eV. Each energy had a search for lower electronic states. rev-vdW-DF2's also tested for a magnet, and the other methods have spin only where it found one. Wavenumbers are with the slab held still, so by the reduced mass the stretch of a bond to one of its atoms is too low, by up to about half where that atom is much the lighter. Reactants and products are each at their lowest found, and apart, from runs that aren't among those timed here. Atoms count as bonded within 1.22 times the sum of their covalent radii plus 0.1 Å, and hollows of different stacking aren't told apart.", "search": "The learned potential PET-MAD began 18 scans and 40 guesses with the bonds half made, and refined the lowest, which it also tried at 24 other places. Another learned potential climbed from 32 copies of the lowest tops. DFT tried 2 of the lowest paths, and a lower one may exist. Moves between sites and conformers are taken to be faster than the step. One calculator jumped between all these structures, which is the likely cause of any warning on its trajectory's energy.", "known_errors": ["Against 15 barriers of small molecules on Ru, Rh, Ir and NiAl, derived from measurements (three are those of functionals that match molecular beams, one of them RPBE), the mean absolute error was 0.41 eV (46% of the mean size) in rev-vdW-DF2, 0.50 (55%) in r²SCAN+rVV10, 0.35 (39%) in optB88-vdW and 0.16 (18%) in RPBE. On average rev-vdW-DF2 put the 7 from the gas 0.56 eV (77%) too low, the 5 splittings on the surface 0.29 eV (31%) too low and the 3 recombinations 0.28 eV (22%) too high. In rev-vdW-DF2, 29 differences between them of over 0.2 eV (0.87 on average) were 58% off, and 86% had the right sign. So rev-vdW-DF2 missed our pass mark (0.2 eV and 25%, with differences under 50% off and 85% right in sign). RPBE met it. Trends between faces are barely tested. No measured case had a halogen, a precursor or a large ligand, or was on Mo or a silicide.", "A random 162 steps were searched again on PET-MAD alone, about three times as hard and from another seed. In rev-vdW-DF2 its top was over 0.1 eV lower (about 14% of a typical barrier) in 24, and that much higher in 11. Only 10 of the lower ones were converged saddles that lead to the products, and those were at most 0.5 eV lower.", "As a test of the program alone, VASP made r²SCAN+rVV10 single points on the same structures for 1099 steps of smaller fragments without spin. Its barriers differed from our DFT code's by a mean 0.004 eV (0.6% of their mean size), and by at most 0.03."], "outcome": "The top is a saddle that was converged on DFT's forces, with a negative curvature along its mode. DFT relaxations from its two sides gave the structures before and after it. Those could stop at 0.05 eV/Å, so either may be a shelf and no true minimum.", "top_above_the_reactants_eV": {"rev-vdW-DF2": 0.87, "r²SCAN+rVV10": 0.84, "optB88-vdW": 0.98, "RPBE": 1.08, "range": "0.24 eV, 25% of their mean size (0.14 eV without RPBE)"}, "reaction_energy_eV": {"rev-vdW-DF2": 0.35, "r²SCAN+rVV10": 0.25, "optB88-vdW": 0.43, "RPBE": 0.69, "range": "0.44 eV, 102% of their mean size (0.18 eV without RPBE)", "signs": "agree"}, "rates": {"about": "By transition-state theory, at kT/h over the highest in free energy of the top and the two sides, with no tunnelling, diffusion or count of equivalent paths. Where two fragments meet, a constant is per site, and is to be multiplied by both coverages. The adsorbate's atoms vibrate harmonically on a rigid slab, with imaginary modes and those under 50 cm⁻¹ raised to that, which understates the entropy of what is loosely bound.", "°C": [200, 300, 400], "forward": {"rev-vdW-DF2_zero_point_change_to_the_top_eV": -0.13, "rev-vdW-DF2_prefactor_over_the_top_at_300_°C_per_s": "1.9e+12", "log10_rate_constant_per_s": {"rev-vdW-DF2": [4.4, 5.8, 6.8], "r²SCAN+rVV10": [4.7, 6.1, 7.0], "optB88-vdW": [3.1, 4.8, 5.9], "RPBE": [2.1, 3.9, 5.2], "range": [2.6, 2.2, 1.8], "range_without_RPBE": [1.6, 1.3, 1.1]}}, "backward": {"rev-vdW-DF2_zero_point_change_to_the_top_eV": 0.0, "rev-vdW-DF2_prefactor_over_the_top_at_300_°C_per_s": "1.6e+13", "log10_rate_constant_per_s": {"rev-vdW-DF2": [7.6, 8.6, 9.4], "r²SCAN+rVV10": [7.0, 8.1, 8.9], "optB88-vdW": [7.3, 8.4, 9.2], "RPBE": [9.0, 9.8, 10.4], "range": [2.0, 1.7, 1.5], "range_without_RPBE": [0.6, 0.5, 0.5]}}}, "in_rev-vdW-DF2": {"apart": {"CH3N(C)CH2*": "C to 2 Ni and 1 Si; C to 1 Ni", "CH2N(C)CH2*": "C to 3 Ni and 1 Si; C to 1 Si (×2)", "H*": "H to 2 Ni"}, "along_the_path": {"before": {"eV_against_the_top_on_the_structures_mesh": -0.7, "parting_C6–H8_Å": 1.13, "bonded": "C to 2 Ni and 1 Si; C to 1 Ni"}, "top": {"eV_against_the_top_on_the_structures_mesh": 0.0, "parting_C6–H8_Å": 1.6, "bonded": "C to 2 Ni and 1 Si; C to 1 Ni (×2); H to 1 Ni"}, "after": {"eV_against_the_top_on_the_structures_mesh": -0.31, "parting_C6–H8_Å": 2.4, "bonded": "C to 2 Ni and 1 Si; C to 1 Ni (×2); H to 1 Ni and 1 Si"}}, "at_the_top": {"bonds_to_the_slab_Å": {"C1–Ni(s)": [1.84, 1.89], "C1–Si(s)": [2.33], "C3–Ni(s)": [2.0], "C6–Ni(s)": [2.08], "H8–Ni(s)": [1.48]}, "own_bonds_Å": {"C1–N2": 1.34, "N2–C3": 1.46, "C3–H4": 1.1, "C3–H5": 1.1, "N2–C6": 1.45, "C6–H7": 1.1, "C6–H9": 1.1}, "bader_charge_e": -0.63, "bader_charges_e": {"C1": 0.03, "N2": -1.11, "C3": 0.14, "H4": 0.02, "H5": 0.03, "C6": 0.19, "H7": 0.06, "H8": -0.03, "H9": 0.04}, "work_function_eV": {"clean": 4.95, "with_it": 4.52}, "d_band_centre_of_the_bonded_atoms_when_clean_eV": -1.48, "largest_move_of_a_slab_atom_Å": 0.56, "wavenumbers_cm-1": "741i 148 200 221 276 317 386 433 484 539 595 693 789 858 975 1066 1128 1191 1245 1356 1390 1422 1988 2963 2989 3041 3058", "structure_Å": "C1 0.00 0.00 0.94; N2 -0.80 0.89 1.54; C3 -0.54 2.32 1.39; H4 -1.08 2.88 2.16; H5 0.55 2.48 1.47; C6 -2.14 0.52 1.95; H7 -2.11 -0.51 2.32; H8 -3.51 0.11 1.24; H9 -2.51 1.21 2.72; Si(s) -0.69 0.67 -1.18; Ni(s) 1.40 0.22 -0.32; Ni(s) -0.19 -1.62 0.08; Ni(s) -1.22 2.81 -0.42; Ni(s) -3.05 0.96 0.13"}}, "run_times": ["a search for a fragment's poses with the learned potential PET-MAD (81 atoms): 541 s on 16 vCPUs (Intel Xeon).", "a search for a step's saddles with the learned potential PET-MAD (81 atoms): 1,080 s on 16 vCPUs (Intel Xeon).", "rev-vdW-DF2 search for a saddle and its ends in our DFT code, with the learned potential PET-MAD choosing the steps (81 atoms): 433 s on 16 vCPUs (AMD EPYC).", "rev-vdW-DF2 relaxation of a slab in our DFT code (72 atoms): 23 s on 16 vCPUs (AMD EPYC).", "rev-vdW-DF2 single point on a slab in our DFT code, with a search for lower electronic states, 3 runs (72 to 81 atoms): 21 to 240 s each on 16 vCPUs (AMD EPYC).", "r²SCAN+rVV10 single point on a slab in our DFT code, with a search for lower electronic states, 2 runs (72 to 81 atoms): 89 to 110 s each on 16 vCPUs (AMD EPYC).", "optB88-vdW single point on a slab in our DFT code, with a search for lower electronic states, 2 runs (72 to 81 atoms): 32 to 36 s each on 16 vCPUs (AMD EPYC).", "RPBE single point on a slab in our DFT code, with a search for lower electronic states, 2 runs (72 to 81 atoms): 26 to 53 s each on 16 vCPUs (AMD EPYC, Intel Xeon).", "searches for saddles and their ends with a learned potential, and not DFT (81 atoms): 30 s on one shared H100.", "rev-vdW-DF2 force constants of an adsorbate by finite differences in our DFT code, 2 runs (81 atoms): 345 to 354 s each on 16 vCPUs (AMD EPYC)."]}